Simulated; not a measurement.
{"formula": "CuVO3", "space_group": "R-3", "property": "point defect", "of": {"defect": "O vacancy"}, "method": {"name": "DD-RSH-CAM supercell at one k-point, with the atoms held where r²SCAN left them after a search in PBEsol, and corrected for its size", "program": "VASP 6.6.1, with our DFT code for the band gap and the permittivities, and pydefect 0.10.1 for the correction", "known_error": "Seven anion vacancies' levels were 0.2 eV from measured ones on average."}, "notes": ["Charges from +2 to 0 were calculated, in a supercell of 80 atoms whose images lie 9.9 Å apart. There, at one mean-value k-point, away from Γ, VASP relaxed six defect structures with PBEsol, and then, with r²SCAN, the best at each charge that the defect held. A relaxation stops, often at its first step in the second functional, once it is predicted to gain under 4 meV more in the first or 8 meV in the second, and that gain is counted. One that runs out of steps may have up to 50 meV left. The size correction (after Kumagai and Oba) uses a static permittivity of 17 to 46 by axis.", "The remaining notes are on the crystal's structure and ground state.", "r²SCAN puts Cu's and Ag's filled d levels too high, so such a compound's gap is typically 0.8 to 1.5 eV too narrow, and can close."], "caution": "Some of these results are doubtful; see the notes after them.", "values": {"stable_charges": null, "transition_levels": null}, "structure": {"cell": {"a": 4.929, "c": 14.059}, "sites": [["Cu", "6c", 0, 0, 0.1415], ["V", "6c", 0, 0, 0.3552], ["O", "18f", 0.0078, 0.37, 0.9237]], "relaxed_in": "r²SCAN", "starting_structure": "a calculated one from the Materials Project"}, "ground_state": {"method": "r²SCAN", "program": "our DFT code", "energy_above_hull_meV_per_atom": 0, "magnetic_order": "none"}, "notes_on_the_results": {"notes": ["VASP then ran DD-RSH-CAM on three of the defect's structures and on the perfect cell, with the atoms held. Those are the states that were stable in r²SCAN or might become so, and the hybrid hasn't tested any other charge. The valence-band top is the perfect cell's highest level, moved by r²SCAN's step from its k-point to the true top, and the gap of 1.7 eV is DD-RSH-CAM's by our DFT code. DD-RSH-CAM's share of exact exchange falls from 100% at short range to 6% at long range, which is the inverse of the crystal's electronic permittivity, and is half way between at 0.3 Å. Where a band edge is made of d levels whose shell isn't full, DD-RSH-CAM's gap can be far too wide: by 1 to 3 eV in the monoxides from MnO to NiO (Liu et al., 2020, J. Phys.: Condens. Matter 32, 015502). In our tests it is 0.7 eV too wide in TiO₂, whose shell is empty, and in LiCoO₂, whose cobalt has no moment, it is 6.5 eV where HSE06 gives 4.2. In our tests DD-RSH-CAM gives Cu₂O its measured gap, but makes those of CuCl, CuBr and CuI 0.5 to 0.8 eV too wide.", "Its levels in DD-RSH-CAM aren't settled, since not every run finished soundly.", "Counting from the valence-band top, the study from r²SCAN's energies, in HSE06's gap of 1.5 eV, has (+2/+1) at 0.88 eV; (+1/0) at 1.44 eV. That puts (+2/+1) 0.57 eV and (+1/0) 0.01 eV below HSE06's conduction-band bottom.", "These further numbers aren't settled. By DD-RSH-CAM's own states, at +2 and 0, (+2/0) lies 0.68 eV below the conduction-band bottom."]}, "run_times": {"this_property": ["Our DFT code, r²SCAN DFPT permittivity and Born charges with their ground state (10 atoms, 432 k-points, further k-points of its own for the field's response): 12 s on 16 vCPUs (AMD EPYC).", "Our DFT code, RPA@r²SCAN dielectric matrix at one q-point with its ground state (10 atoms, 9 k-points, 885 empty bands, 150 eV screening cutoff): 16 s on 4 vCPUs (AMD EPYC).", "Our DFT code, DD-RSH-CAM single point (10 atoms, 196 k-points): 51 s on 16 vCPUs (AMD EPYC).", "Our DFT code, DD-RSH-CAM's screened stand-in single point with band energies (10 atoms, 196 k-points, bands at 6 k-points): 1.9 min on 16 vCPUs (AMD EPYC).", "Our DFT code, r²SCAN single point (10 atoms, 98 k-points): 5 s on 4 vCPUs (AMD EPYC).", "Our DFT code, HSE06 single point with band energies (10 atoms, 196 k-points, bands at 6 k-points): 85 s on 16 vCPUs (AMD EPYC).", "Our DFT code, r²SCAN single point with band energies (10 atoms, 200 k-points, bands at 4 k-points): 5 s on 4 vCPUs (AMD EPYC).", "Our DFT code, r²SCAN DFPT Γ-point phonons, permittivity and Born charges with their ground state (10 atoms, 432 k-points, further k-points of its own for the field's response): 3.4 min on 4 vCPUs (Intel Xeon Platinum 8259CL).", "pydefect, finite-size charge corrections, 7 runs: 2 to 4 s each on 4 vCPUs, summing to 21 s.", "Its runs, timed or not, include those on the perfect crystal, and the semilocal search for the defect's structures."]}}